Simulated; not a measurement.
{"formula": "Rb4PtO4", "space_group": "C2/m", "property": "orbital make-up of the electronic states", "method": {"name": "r²SCAN, with Löwdin's projections of the states", "program": "our DFT code", "known_error": "In our tests on 61 crystals, our DFT code and VASP agreed within 0.05 eV on a centre and 1 point on a share nine times in ten, but another choice of orbitals often changes a share by 10 to 60% of itself, and typically moves a centre by 0.1 eV, or by 0.3 for an early metal's d and 0.7 for a metal's p."}, "notes": ["Our DFT code projects the states on free atoms' orbitals, made orthogonal by Löwdin's method, and our own script averages over energy, so counts and shares are approximate.", "A shell's centre is the mean energy of the middle 80% of its filled states, over all its element's atoms, and its marks are the means around their 10% and 90% points. Its count includes its share of the bonds, so a formally empty shell has one too.", "What a shell has below the lowest energy that is counted, as in the 2s bands of N, O and F, is left out, so its count can be short.", "Energies are from the valence-band top, and states are counted down to −12 eV, or −17 for Rb 4p. A shell may have gaps between its marks, so its centre is a mean and needn't be a level. Weight in a distant band can pull a mark far out, and the centre too.", "The shares of the highest filled and the lowest empty state are means over any states that are degenerate with them. Those within 0.3 eV can differ, since a flatter band nearby can outweigh that state.", "The rest of the states lies in shells that aren't named, such as most elements' outer s, or in no orbital, as between the atoms. Most metals' empty p shells aren't projected on, so their neighbours' counts and shares take in part of that weight.", "These states are calculated without spin–orbit coupling, which would split Pt 5d and Rb 4p.", "The remaining notes are on the crystal's structure and ground state.", "The magnetic orders were compared without spin–orbit coupling, which is strong on Pt, and can change which is lowest.", "r²SCAN can choose the wrong magnetic order, or give one to a crystal that really has none."], "caution": "The crystal's structure or ground state is in some doubt; see the notes after the results.", "structure": {"cell": {"a": 9.592, "b": 6.523, "c": 6.347, "beta": 105.81}, "sites": [["Rb", "4i", 0.189, 0, 0.5912], ["Rb", "4i", 0.3769, 0, 0.1451], ["Pt", "2a", 0, 0, 0], ["O", "8j", 0.1062, 0.21, 0.196]], "relaxed_in": "r²SCAN", "starting_structure": "a calculated one, made by putting other elements into a structure from the Materials Project or the Crystallography Open Database and relaxing it with the learned potential PET-OMat"}, "values": {"filled_shells": {"Rb 4p": {"electrons_per_atom": 5.9, "centre_eV": -11.19, "lower_mark_eV": -11.7, "upper_mark_eV": -10.7}, "Pt 5d": {"electrons_per_atom": 7.7, "centre_eV": -4.2, "lower_mark_eV": -6.2, "upper_mark_eV": -0.8}, "O 2p": {"electrons_per_atom": 5.1, "centre_eV": -2.56, "lower_mark_eV": -5.6, "upper_mark_eV": -0.7}}, "shares_within_0.3_eV_of_the_valence_band_top_percent": {"O 2p": 66, "Pt 5d": 28, "the rest": 5}, "shares_within_0.3_eV_of_the_conduction_band_bottom_percent": {"O 2p": 55, "Pt 5d": 39, "the rest": 6}, "shares_of_the_highest_filled_state_percent": {"O 2p": 67, "Pt 5d": 28, "the rest": 5}, "shares_of_the_lowest_empty_state_percent": {"O 2p": 54, "Pt 5d": 39, "the rest": 7}}, "ground_state": {"method": "r²SCAN", "program": "our DFT code", "energy_above_hull_meV_per_atom": 0, "magnetic_order": "antiferromagnetic"}, "notes_on_the_results": {"notes": ["The highest energy at which Rb 4p holds most of the states is −10.57 eV, and the next band begins 4.05 eV above that.", "The remaining notes are on the crystal's structure and ground state.", "Learned potentials relaxed some other structures of this formula and put them higher, and DFT didn't calculate them, so one may still be lower.", "In its magnetic order, a distortion strains the crystal by up to 0.5% and shifts atoms by up to 0.04 Å, which is averaged out in the structure that is given.", "Without a U, the gap in r²SCAN of a compound with moments on an open d shell can be several times too narrow."]}, "run_times": {"this_property": ["Our DFT code, r²SCAN single point with density of states (18 atoms, 90 k-points, 540-point k-mesh for the density of states, spin-polarised): 4.1 min on 16 vCPUs (Intel Xeon)."]}}